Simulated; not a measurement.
{"formula": "ScCo4Zn8", "space_group": "I4/mmm", "property": "orbital make-up of the electronic states", "method": {"name": "r²SCAN, with Löwdin's projections of the states", "program": "our DFT code", "known_error": "In our tests on 61 crystals, our DFT code and VASP agreed within 0.05 eV on a centre and 1 point on a share nine times in ten, but another choice of orbitals often changes a share by 10 to 60% of itself, and typically moves a centre by 0.1 eV, or by 0.3 for an early metal's d and 0.7 for a metal's p."}, "notes": ["Our DFT code projects the states on free atoms' orbitals, made orthogonal by Löwdin's method, and our own script averages over energy, so counts and shares are approximate.", "A shell's centre is the mean energy of the middle 80% of its filled states, over all its element's atoms, and its marks are the means around their 10% and 90% points. Its count includes its share of the bonds, so a formally empty shell has one too.", "In our tests against measurement (in arXiv:1505.05245 and arXiv:2007.11150), r²SCAN put the d states of Zn and Cd 1.6 to 3.2 eV too high.", "Energies are from the Fermi level, and states are counted down to −12 eV, or −17 for Sc 3d and Zn 3d. A shell may have gaps between its marks, so its centre is a mean and needn't be a level. Weight in a distant band can pull a mark far out, and the centre too.", "Densities of states are of both spins, and are converged to about 5%, except beside narrow peaks and in dips. Those at the Fermi level are averaged over about 0.1 eV, so beside a steep edge they take in its tail.", "The d shell of Sc is wide enough to take in part of the neighbours' states, so its weight in the filled states and at the Fermi level can be too high.", "The remaining notes are on the crystal's structure and ground state.", "r²SCAN puts the magnetic metals Cr, Fe and Co too low in energy beside many of their compounds, so one that has been made can seem unstable, most of all where that element is among its competing phases.", "r²SCAN can give a metal moments that are too large, or that the real one lacks, and can choose the wrong order."], "caution": "Some of these results are doubtful; see the notes after them.", "structure": {"cell": {"a": 8.533, "c": 4.857}, "sites": [["Sc", "2a", 0, 0, 0], ["Co", "8f", 0.25, 0.25, 0.25], ["Zn", "8i", 0.3352, 0, 0], ["Zn", "8j", 0.2789, 0.5, 0]], "relaxed_in": "r²SCAN", "starting_structure": "a calculated one from the Alexandria database"}, "values": {"filled_shells": {"Sc 3d": {"electrons_per_atom": 2.1, "centre_eV": -2.06, "lower_mark_eV": -6.0, "upper_mark_eV": -0.3}, "Co 3d": {"electrons_per_atom": 8.0, "centre_eV": -2.29, "lower_mark_eV": -4.2, "upper_mark_eV": -0.8}, "Zn 3d": {"electrons_per_atom": 10.0, "centre_eV": -7.51, "lower_mark_eV": -8.0, "upper_mark_eV": -7.0}}, "states_at_the_fermi_level_per_eV_per_atom": 0.41, "mean_states_per_eV_per_atom_in_ranges_from_the_fermi_level": {"−1.5 to 0 eV": 0.69, "−0.3 to 0 eV": 0.33, "0 to 0.3 eV": 0.5, "0 to 1.5 eV": 0.59}, "shares_at_the_fermi_level_percent": {"Co 3d": 37, "Sc 3d": 21, "Zn 3d": 2, "the rest": 40}, "states_at_the_fermi_level_per_eV_per_atom_of_its_element": {"Sc 3d": 1.12, "Co 3d": 0.5, "Zn 3d": 0.01}}, "ground_state": {"method": "r²SCAN", "program": "our DFT code", "energy_above_hull_meV_per_atom": 8, "magnetic_order": "ferromagnetic"}, "notes_on_the_results": {"notes": ["Within 1.5 eV of the Fermi level the density of states, per eV and atom and averaged over about 0.1 eV, is highest (0.95) at −1.25 eV. Within 1.5 eV of the Fermi level it is lowest (0.31) at −0.20 eV.", "The rest of the states lies in shells that aren't named, such as most elements' outer s, or in no orbital, as between the atoms. At the Fermi level it is so large that the named shells are a poor description. Most metals' empty p shells aren't projected on, so their neighbours' counts and shares take in part of that weight."]}, "run_times": {"this_property": ["Our DFT code, r²SCAN single point with density of states (13 atoms, 9×9×9 k-mesh, 16×16×16 k-mesh for the density of states, spin-polarised): 86 s on 16 vCPUs (AMD EPYC)."]}}